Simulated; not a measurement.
{"formula": "CuNi2(PO4)2", "space_group": "P2_1/c", "property": "infrared spectrum", "method": {"name": "r²SCAN+U (U = 2.4 eV on Ni), from the harmonic vibrations at Γ and the Born charges, with those charges from Berry phases, and with the electronic permittivity in HSE06", "program": "dft", "known_error": "In our tests of r²SCAN on 200 measured infrared and Raman lines of 41 crystals, half of the frequencies were within 1.6% and nine in ten within 7%, soft ones worst, but no intensity was compared with a measurement; none of those tests was on a magnet."}, "notes": ["In our tests HSE06's electronic permittivity was 5% below the measured one in MnO, and 7 to 25% below PBEsol+U's in four oxides.", "By symmetry, the optical modes are 18Ag + 18Bg, seen in Raman spectra alone; and 20Au + 19Bu, seen in infrared spectra alone.", "Only a few kinds of bond are examined in naming a mode's motion, so it may also stretch others.", "The lines are at their harmonic, transverse frequencies. Stability away from Γ wasn't calculated. Intensities are areas, averaged over directions and for a mole of the formula as it's written. A relative one has the largest as 100, and is null where symmetry forbids the line. Brackets give the direction of the field that is absorbed. Only the main shares of the kinetic energy are given.", "The remaining notes are on the crystal's structure and ground state.", "r²SCAN+U can choose the wrong magnetic order, or give one to a crystal that really has none."], "caution": "Some of these results are doubtful; see the notes after them.", "values": {"infrared_active_lines": 39, "strongest_line_cm-1": 963, "its_intensity_km_per_mol": 1780, "total_intensity_km_per_mol": 8125, "highest_polar_longitudinal_frequency_cm-1": 1165, "lines": [{"frequency_cm-1": 91, "symmetry": "Au (∥ b)", "relative_intensity": 0, "raman_active": false, "kinetic_energy": "Cu 49%, Ni 30%"}, {"frequency_cm-1": 112, "symmetry": "Au (∥ b)", "relative_intensity": 0, "raman_active": false, "kinetic_energy": "Cu 43%, O 24%, Ni 24%"}, {"frequency_cm-1": 112, "symmetry": "Bu (⊥ b)", "relative_intensity": 1, "raman_active": false, "kinetic_energy": "Cu 72%, O 19%"}, {"frequency_cm-1": 115, "symmetry": "Ag", "relative_intensity": null, "raman_active": true, "kinetic_energy": "Ni 48%, O 37%, P 16%"}, {"frequency_cm-1": 123, "symmetry": "Ag", "relative_intensity": null, "raman_active": true, "kinetic_energy": "Ni 43%, O 39%, P 18%"}, {"frequency_cm-1": 142, "symmetry": "Bg", "relative_intensity": null, "raman_active": true, "kinetic_energy": "Ni 71%, O 20%"}, {"frequency_cm-1": 144, "symmetry": "Bu (⊥ b)", "relative_intensity": 0, "raman_active": false, "kinetic_energy": "Cu 44%, Ni 39%, O 15%"}, {"frequency_cm-1": 162, "symmetry": "Au (∥ b)", "relative_intensity": 0, "raman_active": false, "kinetic_energy": "O 38%, Cu 30%, Ni 20%"}, {"frequency_cm-1": 165, "symmetry": "Au (∥ b)", "relative_intensity": 0, "raman_active": false, "kinetic_energy": "Ni 73%"}, {"frequency_cm-1": 165, "symmetry": "Ag", "relative_intensity": null, "raman_active": true, "kinetic_energy": "Ni 52%, O 33%, P 15%"}, {"frequency_cm-1": 175, "symmetry": "Bg", "relative_intensity": null, "raman_active": true, "kinetic_energy": "Ni 74%, O 19%"}, {"frequency_cm-1": 177, "symmetry": "Bu (⊥ b)", "relative_intensity": 0, "raman_active": false, "kinetic_energy": "O 53%, Ni 24%"}, {"frequency_cm-1": 193, "symmetry": "Bg", "relative_intensity": null, "raman_active": true, "kinetic_energy": "O 69%, Ni 30%", "motion": "turns PO₄ groups"}, {"frequency_cm-1": 194, "symmetry": "Au (∥ b)", "relative_intensity": 0, "raman_active": false, "kinetic_energy": "O 44%, Cu 31%"}, {"frequency_cm-1": 207, "symmetry": "Bu (⊥ b)", "relative_intensity": 0, "raman_active": false, "kinetic_energy": "Cu 38%, Ni 34%, O 24%"}, {"frequency_cm-1": 220, "symmetry": "Bg", "relative_intensity": null, "raman_active": true, "kinetic_energy": "O 72%, P 20%", "motion": "shifts PO₄ groups"}, {"frequency_cm-1": 222, "symmetry": "Au (∥ b)", "relative_intensity": 2, "raman_active": false, "kinetic_energy": "O 79%, Cu 18%", "motion": "turns PO₄ groups"}, {"frequency_cm-1": 228, "symmetry": "Ag", "relative_intensity": null, "raman_active": true, "kinetic_energy": "O 65%, Ni 30%"}, {"frequency_cm-1": 234, "symmetry": "Bu (⊥ b)", "relative_intensity": 11, "raman_active": false, "kinetic_energy": "O 51%, Ni 39%"}, {"frequency_cm-1": 247, "symmetry": "Au (∥ b)", "relative_intensity": 1, "raman_active": false, "kinetic_energy": "O 50%, Cu 38%"}, {"frequency_cm-1": 249, "symmetry": "Bg", "relative_intensity": null, "raman_active": true, "kinetic_energy": "O 46%, Ni 44%"}, {"frequency_cm-1": 258, "symmetry": "Ag", "relative_intensity": null, "raman_active": true, "kinetic_energy": "Ni 48%, O 39%"}, {"frequency_cm-1": 264, "symmetry": "Ag", "relative_intensity": null, "raman_active": true, "kinetic_energy": "O 72%, Ni 22%", "motion": "turns PO₄ groups"}, {"frequency_cm-1": 265, "symmetry": "Bu (⊥ b)", "relative_intensity": 4, "raman_active": false, "kinetic_energy": "O 73%, Cu 23%", "motion": "turns PO₄ groups"}, {"frequency_cm-1": 269, "symmetry": "Bg", "relative_intensity": null, "raman_active": true, "kinetic_energy": "O 69%, P 30%", "motion": "shifts PO₄ groups"}, {"frequency_cm-1": 274, "symmetry": "Au (∥ b)", "relative_intensity": 7, "raman_active": false, "kinetic_energy": "Ni 47%, O 45%"}, {"frequency_cm-1": 287, "symmetry": "Ag", "relative_intensity": null, "raman_active": true, "kinetic_energy": "O 51%, Ni 30%, P 19%"}, {"frequency_cm-1": 290, "symmetry": "Bg", "relative_intensity": null, "raman_active": true, "kinetic_energy": "O 49%, Ni 38%"}, {"frequency_cm-1": 295, "symmetry": "Bu (⊥ b)", "relative_intensity": 23, "raman_active": false, "kinetic_energy": "Ni 46%, O 38%"}, {"frequency_cm-1": 298, "symmetry": "Bu (⊥ b)", "relative_intensity": 2, "raman_active": false, "kinetic_energy": "O 34%, Cu 30%, Ni 27%"}, {"frequency_cm-1": 306, "symmetry": "Au (∥ b)", "relative_intensity": 0, "raman_active": false, "kinetic_energy": "O 51%, Cu 22%, Ni 16%"}, {"frequency_cm-1": 342, "symmetry": "Au (∥ b)", "relative_intensity": 5, "raman_active": false, "kinetic_energy": "O 53%, Ni 22%, P 17%", "motion": "stretches Ni–O"}, {"frequency_cm-1": 344, "symmetry": "Bg", "relative_intensity": null, "raman_active": true, "kinetic_energy": "O 67%, Ni 20%", "motion": "stretches Ni–O"}, {"frequency_cm-1": 347, "symmetry": "Ag", "relative_intensity": null, "raman_active": true, "kinetic_energy": "O 81%", "motion": "turns PO₄ groups"}, {"frequency_cm-1": 361, "symmetry": "Bu (⊥ b)", "relative_intensity": 9, "raman_active": false, "kinetic_energy": "O 65%, P 17%"}, {"frequency_cm-1": 399, "symmetry": "Bg", "relative_intensity": null, "raman_active": true, "kinetic_energy": "O 80%", "motion": "turns PO₄ groups"}, {"frequency_cm-1": 401, "symmetry": "Bu (⊥ b)", "relative_intensity": 0, "raman_active": false, "kinetic_energy": "O 63%, P 16%, Cu 15%"}, {"frequency_cm-1": 401, "symmetry": "Au (∥ b)", "relative_intensity": 5, "raman_active": false, "kinetic_energy": "O 78%", "motion": "stretches Ni–O and Cu–O"}, {"frequency_cm-1": 416, "symmetry": "Ag", "relative_intensity": null, "raman_active": true, "kinetic_energy": "O 79%", "motion": "turns PO₄ groups"}, {"frequency_cm-1": 418, "symmetry": "Au (∥ b)", "relative_intensity": 0, "raman_active": false, "kinetic_energy": "O 75%", "motion": "bends PO₄ groups"}, {"frequency_cm-1": 422, "symmetry": "Bu (⊥ b)", "relative_intensity": 2, "raman_active": false, "kinetic_energy": "O 98%", "motion": "bends PO₄ groups"}, {"frequency_cm-1": 426, "symmetry": "Bg", "relative_intensity": null, "raman_active": true, "kinetic_energy": "O 96%", "motion": "bends PO₄ groups"}, {"frequency_cm-1": 442, "symmetry": "Ag", "relative_intensity": null, "raman_active": true, "kinetic_energy": "O 96%", "motion": "bends PO₄ groups"}, {"frequency_cm-1": 486, "symmetry": "Ag", "relative_intensity": null, "raman_active": true, "kinetic_energy": "O 98%", "motion": "bends PO₄ groups"}, {"frequency_cm-1": 518, "symmetry": "Bg", "relative_intensity": null, "raman_active": true, "kinetic_energy": "O 97%", "motion": "bends PO₄ groups"}, {"frequency_cm-1": 525, "symmetry": "Bu (⊥ b)", "relative_intensity": 3, "raman_active": false, "kinetic_energy": "O 83%", "motion": "bends PO₄ groups"}, {"frequency_cm-1": 542, "symmetry": "Ag", "relative_intensity": null, "raman_active": true, "kinetic_energy": "O 70%, P 30%", "motion": "bends PO₄ groups"}, {"frequency_cm-1": 546, "symmetry": "Au (∥ b)", "relative_intensity": 3, "raman_active": false, "kinetic_energy": "O 92%", "motion": "bends PO₄ groups"}, {"frequency_cm-1": 551, "symmetry": "Bu (⊥ b)", "relative_intensity": 15, "raman_active": false, "kinetic_energy": "O 70%, P 27%", "motion": "bends PO₄ groups"}, {"frequency_cm-1": 559, "symmetry": "Au (∥ b)", "relative_intensity": 8, "raman_active": false, "kinetic_energy": "O 72%, P 25%", "motion": "bends PO₄ groups"}, {"frequency_cm-1": 568, "symmetry": "Bg", "relative_intensity": null, "raman_active": true, "kinetic_energy": "O 74%, P 24%", "motion": "bends PO₄ groups"}, {"frequency_cm-1": 586, "symmetry": "Ag", "relative_intensity": null, "raman_active": true, "kinetic_energy": "O 75%, P 23%", "motion": "bends PO₄ groups"}, {"frequency_cm-1": 598, "symmetry": "Bu (⊥ b)", "relative_intensity": 21, "raman_active": false, "kinetic_energy": "O 81%, P 16%", "motion": "bends PO₄ groups"}, {"frequency_cm-1": 598, "symmetry": "Bg", "relative_intensity": null, "raman_active": true, "kinetic_energy": "O 81%, P 19%", "motion": "bends PO₄ groups"}, {"frequency_cm-1": 619, "symmetry": "Au (∥ b)", "relative_intensity": 20, "raman_active": false, "kinetic_energy": "O 81%, P 18%", "motion": "bends PO₄ groups"}, {"frequency_cm-1": 623, "symmetry": "Au (∥ b)", "relative_intensity": 0, "raman_active": false, "kinetic_energy": "O 81%", "motion": "bends PO₄ groups"}, {"frequency_cm-1": 631, "symmetry": "Bg", "relative_intensity": null, "raman_active": true, "kinetic_energy": "O 86%", "motion": "bends PO₄ groups"}, {"frequency_cm-1": 634, "symmetry": "Ag", "relative_intensity": null, "raman_active": true, "kinetic_energy": "O 84%, P 15%", "motion": "bends PO₄ groups"}, {"frequency_cm-1": 648, "symmetry": "Bu (⊥ b)", "relative_intensity": 10, "raman_active": false, "kinetic_energy": "O 84%", "motion": "bends PO₄ groups"}, {"frequency_cm-1": 938, "symmetry": "Ag", "relative_intensity": null, "raman_active": true, "kinetic_energy": "O 94%", "motion": "stretches P–O"}, {"frequency_cm-1": 941, "symmetry": "Bg", "relative_intensity": null, "raman_active": true, "kinetic_energy": "O 98%", "motion": "stretches P–O symmetrically"}, {"frequency_cm-1": 941, "symmetry": "Bu (⊥ b)", "relative_intensity": 4, "raman_active": false, "kinetic_energy": "O 97%", "motion": "stretches P–O symmetrically"}, {"frequency_cm-1": 943, "symmetry": "Au (∥ b)", "relative_intensity": 2, "raman_active": false, "kinetic_energy": "O 98%", "motion": "stretches P–O symmetrically"}, {"frequency_cm-1": 963, "symmetry": "Bu (⊥ b)", "relative_intensity": 100, "raman_active": false, "kinetic_energy": "O 62%, P 38%", "motion": "stretches P–O antisymmetrically"}, {"frequency_cm-1": 965, "symmetry": "Ag", "relative_intensity": null, "raman_active": true, "kinetic_energy": "O 63%, P 37%", "motion": "stretches P–O antisymmetrically"}, {"frequency_cm-1": 975, "symmetry": "Bg", "relative_intensity": null, "raman_active": true, "kinetic_energy": "O 60%, P 40%", "motion": "stretches P–O antisymmetrically"}, {"frequency_cm-1": 979, "symmetry": "Au (∥ b)", "relative_intensity": 0, "raman_active": false, "kinetic_energy": "O 60%, P 39%", "motion": "stretches P–O antisymmetrically"}, {"frequency_cm-1": 980, "symmetry": "Bu (⊥ b)", "relative_intensity": 96, "raman_active": false, "kinetic_energy": "O 62%, P 38%", "motion": "stretches P–O antisymmetrically"}, {"frequency_cm-1": 988, "symmetry": "Au (∥ b)", "relative_intensity": 5, "raman_active": false, "kinetic_energy": "O 59%, P 41%", "motion": "stretches P–O antisymmetrically"}, {"frequency_cm-1": 1018, "symmetry": "Ag", "relative_intensity": null, "raman_active": true, "kinetic_energy": "O 65%, P 35%", "motion": "stretches P–O antisymmetrically"}, {"frequency_cm-1": 1037, "symmetry": "Bg", "relative_intensity": null, "raman_active": true, "kinetic_energy": "O 62%, P 38%", "motion": "stretches P–O antisymmetrically"}, {"frequency_cm-1": 1071, "symmetry": "Ag", "relative_intensity": null, "raman_active": true, "kinetic_energy": "O 59%, P 41%", "motion": "stretches P–O antisymmetrically"}, {"frequency_cm-1": 1081, "symmetry": "Bu (⊥ b)", "relative_intensity": 13, "raman_active": false, "kinetic_energy": "O 59%, P 41%", "motion": "stretches P–O antisymmetrically"}, {"frequency_cm-1": 1086, "symmetry": "Au (∥ b)", "relative_intensity": 80, "raman_active": false, "kinetic_energy": "O 58%, P 42%", "motion": "stretches P–O antisymmetrically"}, {"frequency_cm-1": 1162, "symmetry": "Bg", "relative_intensity": null, "raman_active": true, "kinetic_energy": "O 56%, P 44%", "motion": "stretches P–O antisymmetrically"}]}, "structure": {"cell": {"a": 4.67, "b": 9.453, "c": 7.89, "beta": 125.63}, "sites": [["Cu", "2a", 0, 0, 0], ["Ni", "4e", 0.1763, 0.1247, 0.649], ["P", "4e", 0.3414, 0.6776, 0.3503], ["O", "4e", 0.0826, 0.584, 0.1598], ["O", "4e", 0.2195, 0.6699, 0.8258], ["O", "4e", 0.2963, 0.1748, 0.1163], ["O", "4e", 0.3874, 0.6121, 0.5458]], "relaxed_in": "r²SCAN+U (U = 2.4 eV on Ni)", "starting_structure": "a calculated one from the Materials Project"}, "ground_state": {"method": "r²SCAN+U", "program": "dft", "energy_above_hull_meV_per_atom": 0, "magnetic_order": "ferrimagnetic"}, "notes_on_the_results": {"notes": ["The second strongest line, at 980 cm⁻¹, is 96% as strong as the strongest, so a small error could make them change places.", "The Born charges, as means over directions and each element's atoms, are 2.05 for Cu, 2.23 for Ni, 3.63 for P and −1.72 for O. A line's dipole needn't follow from the mean Born charges, since their principal values run from 1.36 to 2.48 for Cu and from −2.64 to −0.94 for O.", "The remaining notes are on the crystal's structure and ground state.", "The crystal has moments on Cu, which has no U, and in our tests on such compounds the gap in r²SCAN+U was typically a third of HSE06's."]}, "run_times": {"this_property": ["r²SCAN+U finite-difference Γ-point phonons with their ground state (26 atoms, 48 k-points, spin-polarised): 29 min on 16 vCPUs (AMD EPYC).", "r²SCAN+U single point with Berry-phase polarisation, 40 runs (26 atoms, 90 k-points, spin-polarised): 1.9 to 6.0 min each on 16 vCPUs (AMD EPYC), summing to 2.4 h.", "HSE06 single point (26 atoms, 16 k-points, spin-polarised): 58 s on 16 vCPUs (AMD EPYC).", "HSE06 DFPT permittivity and Born charges with their ground state (26 atoms, 16 k-points, spin-polarised): 20 min on 32 vCPUs (AMD EPYC).", "Together these used 57 vCPU-hours."]}}